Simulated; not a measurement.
{"material": "amorphous Ta₂Zr₂O₉ on 4H-SiC", "family": "amorphous insulators on GaN and silicon carbide", "design": {"channel": "4H-SiC", "host": "Zr", "guest": "Ta", "share": 0.5, "nitrogen": 0}, "what": "one cell of amorphous Ta₂Zr₂O₉", "formula": "Ta16Zr16O72", "method": "Quenched from the melt with the learned potential PET-MAD, which also gave the vibrations, and relaxed with its cell in r²SCAN (our DFT code). The gap with vibrations is from one snapshot, so its difference from the gap at rest is noisy. A gap is at Γ. It passes over one filled level for every 20 anions, and up to as many empty ones that are spread over fewer than ten atoms. The optical permittivity is from r²SCAN in VASP.", "check_against_measurements": {"summary": "Barriers for holes were compared with 18 photoemission values from three groups, mostly of simple oxides on GaN. A change of insulator within one group's values was 0.63 eV off, against 1.03 eV for predicting no change, but among the metal oxides alone it was hardly better than predicting no change. Barriers for electrons failed the same check (1.6 eV off, no better than no change), and oxynitrides, the interface's own dipole and the other properties are unchecked.", "properties": {"barrier for holes": {"bar": "missed, with an error in a change of 0.63 eV, where 0.5 was allowed and predicting no change gives 1.03", "least_change_taken_as_resolved": "0.65 eV"}}, "failed": {"barrier for electrons": "an error in a change of 1.63 eV, against a bar of 0.50 and 1.60 for predicting no change"}}, "known_limit": "Against 12 measured cases on GaN and SiC, ten of this method's conduction edges were within about 0.8 eV, as often high as low. MgO's was about 3 eV too low, and that of an oxide of Al and Ti 1.5 eV too high. So a change in the barrier for electrons between insulators was no better than predicting none.", "caveats": ["By our own rule, a cell is partly crystallised if its cations' strongest Bragg peak is over half a perfect crystal's. Glassy ones have 0.15 to 0.4 of it, and some lie between.", "The hybrid's gaps of these glasses can miss those of real films by about 2 eV either way. Silica's is 9.9 eV against a measured 8.9 (Afanas'ev and Stesmans, 2000), and MgO's barriers on GaN are 2.3 eV for holes and 0.1 for electrons, against a measured 1.2 and 2.8 (Supardan and colleagues, 2019)."], "quench_ps": 13.8, "partly_crystallised": false, "density_g_cm3": 6.001, "optical_permittivity_zz": 3.851, "gap_ev": {"r2scan": 4.069, "hse06": 5.139, "dielectric_dependent_pbe0": 5.997, "dielectric_dependent_pbe0_with_vibrations": 5.398}, "cations": {"Ta": {"anions_around": 5.625, "median_bond_angstrom": 1.968}, "Zr": {"anions_around": 6.125, "median_bond_angstrom": 2.122}}, "largest_force_left_ev_angstrom": 0.042, "structure_from_learned_potential": {"lattice_angstrom": [[11.621, 0.0, 0.0], [0.0, 11.621, 0.0], [0.0, 0.0, 11.621]], "sites_fractional": [["Ta", 0.0486, 0.5828, 0.488], ["Ta", 0.9157, 0.1675, 0.3931], ["O", 0.4554, 0.0082, 0.5686], ["O", 0.8842, 0.9792, 0.602], ["O", 0.183, 0.9639, 0.6254], ["O", 0.7048, 0.5701, 0.5983], ["O", 0.4028, 0.7999, 0.1655], ["Zr", 0.0143, 0.8535, 0.1315], ["O", 0.0381, 0.7047, 0.0518], ["O", 0.3071, 0.1726, 0.9618], ["Ta", 0.5137, 0.9107, 0.1283], ["O", 0.8114, 0.206, 0.2744], ["O", 0.1892, 0.8196, 0.4477], ["Zr", 0.4449, 0.6622, 0.0509], ["Ta", 0.1881, 0.8013, 0.609], ["Ta", 0.2194, 0.2807, 0.8734], ["O", 0.6795, 0.1228, 0.7281], ["O", 0.2939, 0.6212, 0.1777], ["O", 0.9274, 0.7573, 0.2514], ["O", 0.0948, 0.3767, 0.77], ["O", 0.5763, 0.5814, 0.951], ["Ta", 0.2961, 0.5192, 0.5018], ["Zr", 0.8398, 0.1353, 0.6616], ["O", 0.0295, 0.2688, 0.3406], ["Zr", 0.5192, 0.4022, 0.9413], ["O", 0.9984, 0.0135, 0.0603], ["O", 0.1334, 0.4314, 0.5059], ["Zr", 0.9257, 0.8797, 0.4744], ["O", 0.6366, 0.2984, 0.1981], ["O", 0.3942, 0.016, 0.0769], ["O", 0.705, 0.4083, 0.0056], ["O", 0.1823, 0.5586, 0.9606], ["O", 0.0146, 0.7375, 0.5512], ["O", 0.1592, 0.8773, 0.9954], ["Zr", 0.1304, 0.2879, 0.6015], ["O", 0.7568, 0.746, 0.8895], ["Zr", 0.9412, 0.576, 0.1818], ["Zr", 0.4633, 0.0923, 0.9239], ["O", 0.9547, 0.5703, 0.3656], ["O", 0.855, 0.4249, 0.201], ["O", 0.4045, 0.8382, 0.3769], ["O", 0.1642, 0.7934, 0.7753], ["Zr", 0.0924, 0.2873, 0.1816], ["Zr", 0.7524, 0.5798, 0.9637], ["O", 0.1619, 0.1316, 0.1752], ["O", 0.5831, 0.3943, 0.7779], ["O", 0.9301, 0.5045, 0.0062], ["Zr", 0.7435, 0.785, 0.2462], ["O", 0.1013, 0.1497, 0.9293], ["O", 0.5927, 0.7662, 0.5324], ["O", 0.2187, 0.1969, 0.7266], ["O", 0.7855, 0.642, 0.1191], ["O", 0.7849, 0.835, 0.4077], ["Ta", 0.5864, 0.2527, 0.7008], ["O", 0.2034, 0.6204, 0.6008], ["Ta", 0.8059, 0.4704, 0.6644], ["Zr", 0.3219, 0.0542, 0.6774], ["O", 0.1353, 0.3671, 0.9916], ["O", 0.159, 0.8618, 0.2217], ["O", 0.3422, 0.406, 0.3783], ["Zr", 0.6046, 0.5962, 0.4537], ["O", 0.5918, 0.7794, 0.0629], ["O", 0.9184, 0.1831, 0.8056], ["Ta", 0.1651, 0.7309, 0.9217], ["O", 0.4845, 0.2053, 0.3549], ["O", 0.7734, 0.1769, 0.4833], ["O", 0.0944, 0.483, 0.1822], ["O", 0.4314, 0.6025, 0.4769], ["O", 0.263, 0.3397, 0.1708], ["Ta", 0.3884, 0.2787, 0.4614], ["Zr", 0.2653, 0.7594, 0.2992], ["Zr", 0.1984, 0.048, 0.0382], ["O", 0.6402, 0.6637, 0.3057], ["O", 0.3386, 0.3914, 0.595], ["O", 0.9621, 0.0162, 0.3677], ["O", 0.3475, 0.3735, 0.8691], ["O", 0.8402, 0.9849, 0.8908], ["O", 0.3582, 0.9883, 0.8241], ["O", 0.3308, 0.7167, 0.9414], ["O", 0.6381, 0.4283, 0.4111], ["O", 0.2589, 0.1931, 0.5077], ["O", 0.9538, 0.254, 0.0776], ["Ta", 0.04, 0.4898, 0.8895], ["Ta", 0.7386, 0.8865, 0.9606], ["Ta", 0.7761, 0.307, 0.1188], ["O", 0.9844, 0.2073, 0.5582], ["O", 0.9447, 0.4957, 0.5916], ["O", 0.5402, 0.2369, 0.9641], ["O", 0.191, 0.6044, 0.3852], ["O", 0.7777, 0.17, 0.0172], ["O", 0.8426, 0.5068, 0.8148], ["O", 0.5383, 0.2735, 0.5488], ["Ta", 0.463, 0.8531, 0.522], ["Ta", 0.9266, 0.1272, 0.9607], ["O", 0.0422, 0.6331, 0.829], ["O", 0.5935, 0.9755, 0.9786], ["Ta", 0.2435, 0.4819, 0.1055], ["O", 0.7611, 0.3162, 0.6564], ["Zr", 0.6491, 0.2668, 0.3673], ["O", 0.8153, 0.877, 0.0993], ["O", 0.4098, 0.4876, 0.0562], ["O", 0.3533, 0.7962, 0.6251], ["O", 0.6201, 0.9269, 0.2436], ["O", 0.4534, 0.1765, 0.7525]]}, "structure_after_r2scan": {"lattice_angstrom": [[11.224, 0.204, 0.001], [0.204, 11.846, -0.373], [0.001, -0.373, 11.476]], "sites_fractional": [["Ta", 0.0189, 0.5781, 0.5222], ["Ta", 0.9359, 0.1562, 0.3905], ["O", 0.4435, 0.9935, 0.5474], ["O", 0.9203, 0.982, 0.5774], ["O", 0.177, 0.9534, 0.6158], ["O", 0.6717, 0.5864, 0.6557], ["O", 0.3941, 0.8122, 0.1535], ["Zr", 0.0139, 0.874, 0.1408], ["O", 0.035, 0.7172, 0.0585], ["O", 0.3106, 0.1695, 0.9486], ["Ta", 0.5079, 0.9167, 0.1215], ["O", 0.8203, 0.2183, 0.2842], ["O", 0.149, 0.8016, 0.4346], ["Zr", 0.4378, 0.6722, 0.034], ["Ta", 0.1716, 0.7943, 0.6082], ["Ta", 0.2033, 0.2741, 0.875], ["O", 0.6794, 0.1003, 0.7147], ["O", 0.2818, 0.6373, 0.1362], ["O", 0.936, 0.7714, 0.2637], ["O", 0.0957, 0.3805, 0.7566], ["O", 0.5757, 0.5806, 0.9342], ["Ta", 0.2939, 0.5102, 0.4779], ["Zr", 0.8489, 0.1224, 0.6544], ["O", 0.0442, 0.2622, 0.3443], ["Zr", 0.5337, 0.4101, 0.942], ["O", 0.999, 0.0286, 0.0709], ["O", 0.1184, 0.438, 0.4923], ["Zr", 0.9527, 0.8677, 0.4468], ["O", 0.6499, 0.3455, 0.2458], ["O", 0.391, 0.0244, 0.068], ["O", 0.6993, 0.4146, 0.0265], ["O", 0.1696, 0.5601, 0.9409], ["O", 0.9975, 0.7403, 0.5741], ["O", 0.1513, 0.8806, 0.9929], ["Zr", 0.1407, 0.2979, 0.5915], ["O", 0.7756, 0.7384, 0.896], ["Zr", 0.953, 0.5942, 0.186], ["Zr", 0.4638, 0.0858, 0.9013], ["O", 0.9651, 0.5885, 0.3753], ["O", 0.8864, 0.4322, 0.2091], ["O", 0.4085, 0.7943, 0.3733], ["O", 0.1459, 0.7935, 0.7706], ["Zr", 0.0885, 0.3171, 0.1874], ["Zr", 0.7553, 0.5866, 0.9676], ["O", 0.1688, 0.1586, 0.1704], ["O", 0.6028, 0.4043, 0.7726], ["O", 0.9275, 0.5221, 0.0108], ["Zr", 0.7359, 0.7865, 0.2646], ["O", 0.0984, 0.154, 0.9316], ["O", 0.5985, 0.7638, 0.5495], ["O", 0.2032, 0.1939, 0.7225], ["O", 0.7814, 0.6488, 0.132], ["O", 0.7849, 0.8457, 0.4186], ["Ta", 0.5926, 0.2395, 0.7213], ["O", 0.1876, 0.616, 0.5837], ["Ta", 0.7575, 0.4541, 0.6696], ["Zr", 0.3121, 0.0537, 0.6596], ["O", 0.1087, 0.375, 0.978], ["O", 0.1658, 0.8814, 0.2224], ["O", 0.3427, 0.376, 0.3747], ["Zr", 0.6195, 0.5954, 0.4837], ["O", 0.5866, 0.7865, 0.0418], ["O", 0.9081, 0.1732, 0.8136], ["Ta", 0.1503, 0.7312, 0.9182], ["O", 0.5115, 0.198, 0.3619], ["O", 0.7837, 0.1558, 0.478], ["O", 0.1086, 0.5002, 0.1717], ["O", 0.4486, 0.5631, 0.4988], ["O", 0.2649, 0.3487, 0.1467], ["Ta", 0.3957, 0.2613, 0.4687], ["Zr", 0.2604, 0.7539, 0.2844], ["Zr", 0.1987, 0.0556, 0.0429], ["O", 0.6584, 0.6578, 0.3335], ["O", 0.3132, 0.3747, 0.59], ["O", 0.9726, 0.0065, 0.3369], ["O", 0.3306, 0.3803, 0.9105], ["O", 0.8425, 0.9813, 0.9039], ["O", 0.3741, 0.9799, 0.8008], ["O", 0.3229, 0.713, 0.917], ["O", 0.6994, 0.4293, 0.4906], ["O", 0.2675, 0.1709, 0.5063], ["O", 0.9527, 0.2596, 0.0847], ["Ta", 0.0192, 0.495, 0.8722], ["Ta", 0.7426, 0.8814, 0.9657], ["Ta", 0.7814, 0.3228, 0.1438], ["O", 0.9929, 0.2033, 0.5534], ["O", 0.9066, 0.4999, 0.6019], ["O", 0.5597, 0.238, 0.897], ["O", 0.247, 0.5971, 0.3584], ["O", 0.7659, 0.1831, 0.0372], ["O", 0.8403, 0.4835, 0.8177], ["O", 0.5415, 0.2782, 0.5633], ["Ta", 0.4582, 0.8371, 0.521], ["Ta", 0.9158, 0.1308, 0.9697], ["O", 0.0203, 0.6389, 0.8234], ["O", 0.5962, 0.981, 0.9781], ["Ta", 0.2546, 0.4786, 0.0686], ["O", 0.7582, 0.2894, 0.6639], ["Zr", 0.6689, 0.2718, 0.3994], ["O", 0.8095, 0.8816, 0.1117], ["O", 0.4316, 0.4999, 0.0681], ["O", 0.3441, 0.7777, 0.6144], ["O", 0.6032, 0.9211, 0.2514], ["O", 0.4408, 0.1687, 0.729]]}, "run_times": ["r²SCAN and HSE06 on the channel's crystal in our DFT code (8 atoms): 8 s on 16 vCPUs (Intel Xeon).", "melt, quench and vibrations of the glass with PET-MAD, 6 runs (104 atoms): 978 to 2,252 s each on 4 vCPUs (AMD EPYC, Intel Xeon).", "r²SCAN relaxation of the glass in our DFT code, 6 runs (104 atoms): 138 to 628 s each on 16 vCPUs (AMD EPYC, Intel Xeon).", "levels of the glass in our DFT code, once with HSE06 and twice with dielectric-dependent PBE0, 6 runs (104 atoms): 210 to 450 s each on 16 vCPUs (AMD EPYC).", "melt and quench of the insulator on the channel with PET-MAD, 10 runs (271 atoms): 586 to 1,545 s each on 16 vCPUs (AMD EPYC, Intel Xeon).", "r²SCAN relaxation of the stack in our DFT code, 10 runs (367 atoms): 159 to 639 s each on 16 vCPUs (AMD EPYC, Intel Xeon)."]}